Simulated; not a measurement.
{"formula": "Zn2TeS", "space_group": "Cm", "property": "point defect", "of": {"defect": "Pm on Zn's site", "site": ["Zn", "2a", 0.7437, 0, 0.2031]}, "method": {"name": "HSE06 supercell at one k-point, with the atoms held where r²SCAN left them after a search in PBEsol, and corrected for its size, with the 4f electrons of Pm held in the core, as many as Pm³⁺ has", "program": "VASP 6.6.1, with our DFT code for the band gap and the permittivities, and pydefect 0.10.1 for the correction", "known_error": "This sort of defect wasn't checked systematically, but donors' levels deeper than 0.1 eV were 0.3 eV from measured ones on average, and anion vacancies' 0.5 eV; any level at which the 4f shell of Pm gains or loses an electron is missing, and so is any charge that needs one."}, "notes": ["The 4f electrons of Pm are held in the core, so any band edge, level or trapping that they would bring is left out.", "Only the nearest neighbours are listed, so longer bonds may be left out.", "A shallow level's depth isn't the hybrid's own, since the model takes its mass and permittivity from the study in r²SCAN.", "The remaining notes are on the crystal's structure and ground state.", "The gap in r²SCAN is typically 20 to 30% too narrow, by our tests."], "values": {"host_band_gap_eV": 2.1, "stable_charges": [1, 0], "transition_levels": [{"charges": "+1/0", "above_valence_band_eV": 2.08, "below_conduction_band_eV": 0.02, "kind": "shallow donor"}]}, "structure": {"cell": {"a": 13.464, "b": 4.078, "c": 7.037, "beta": 100.39}, "sites": [["Zn", "2a", 0, 0, 0], ["Zn", "2a", 0.2278, 0, 0.748], ["Zn", "2a", 0.4718, 0, 0.4433], ["Zn", "2a", 0.7437, 0, 0.2031], ["Te", "2a", 0.4256, 0, 0.7915], ["Te", "2a", 0.6692, 0, 0.5256], ["S", "2a", 0.1784, 0, 0.0482], ["S", "2a", 0.921, 0, 0.275]], "relaxed_in": "r²SCAN", "starting_structure": "a calculated one from the Alexandria database"}, "ground_state": {"method": "r²SCAN", "program": "our DFT code", "energy_above_hull_meV_per_atom": 50, "magnetic_order": "none"}, "notes_on_the_results": {"notes": ["Charges from +1 to −1 were calculated, in a supercell of 48 atoms whose images lie 10.7 Å apart. There, at one mean-value k-point, away from Γ, VASP relaxed 14 defect structures with PBEsol, and then, with r²SCAN, the best at each charge that the defect held. A relaxation stops, often at its first step in the second functional, once it is predicted to gain under 4 meV more in the first or 8 meV in the second, and that gain is counted. One that runs out of steps may have up to 50 meV left. The size correction (after Kumagai and Oba) uses a static permittivity of 9.8 to 10.2 by axis. Of three sites it is on the one that is lowest at a charge of +1, by 0.58 and 1.13 eV in PBEsol. Its other charges were started only there, and on another site its levels may differ. Of the four sites that Zn has, only three were calculated.", "VASP then ran HSE06 on three of the defect's structures and on the perfect cell, with the atoms held. Those are the states that were stable in r²SCAN or might become so, and the hybrid hasn't tested any other charge. The valence-band top is the perfect cell's highest level, moved by r²SCAN's step from its k-point to the true top, and the gap of 2.1 eV is HSE06's by our DFT code. These values leave out spin–orbit coupling, which narrows the ground state's gap by 0.10 eV.", "As the Fermi level rises through the gap, the defect's charge goes from +1 to 0. (+1/0) is shallow: no deeper state of its electron was found, and a hydrogen-like model with a calculated band mass of 0.17 free-electron masses binds it by roughly 0.023 eV. No negative state was found to be stable in the gap (though the crossing (+1/−1) lies only 0.13 eV inside the conduction band).", "Counting from the valence-band top, the study from r²SCAN's energies, in the same gap, has (+1/0) shallow, about 0.023 eV from the conduction-band bottom by a hydrogen-like model.", "At a charge of +1, it has 3 S at 2.65 to 2.70 Å and 1 Te at 3.31 Å, where Zn had 3 S at 2.35 to 2.40 Å and 1 Te at 2.64 Å, and lies 0.9 Å off the site."]}, "run_times": {"this_property": ["Our DFT code, r²SCAN single point (8 atoms, 60 k-points): 5 s on 4 vCPUs (Intel Xeon 6975P-C).", "Our DFT code, HSE06 single point with band energies (8 atoms, 64 k-points, bands at 1 k-point): 79 s on 16 vCPUs (AMD EPYC).", "Our DFT code, r²SCAN single point with band energies (8 atoms, 96 k-points, bands at 4 k-points): 18 s on 4 vCPUs (Intel Xeon Platinum 8488C).", "Our DFT code, r²SCAN DFPT Γ-point phonons, permittivity and Born charges with their ground state (8 atoms, 80 k-points, 640-point k-mesh for the density and further k-points of its own for the field's response): 95 s on 16 vCPUs (AMD EPYC).", "pydefect, finite-size charge corrections, 16 runs: 2 to 3 s each on 4 vCPUs (AMD EPYC), summing to 36 s.", "Its runs, timed or not, include those on the perfect crystal, and the semilocal search for the defect's structures."]}}